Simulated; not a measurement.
{"series": "Br, at the dangling bond that H160 leaves in a stack of Si₃N₄ on the polar faces of Al₀.₂₅Ga₀.₇₅N, and in stacks of the same bonding, by the channel's share of Al", "what_changes": "the channel's share of Al", "about": "These values are gathered from the members' own records, and the series may have further members that aren't given here. A pair of members is compared in the methods that have both. The methods disagree on it if two put it in opposite orders, each by more than any stated margin, and it's otherwise too close to tell if one is within that margin. Signs are counted likewise. A percentage is null where the mean size is within the margin. Agreement between methods doesn't show that they're right.", "quantities": [{"quantity": "the binding energy against the free atoms or radicals, in eV, with the Fermi level at mid-gap in the material that each member names", "methods_and_checks": [{"for": ["0%: a dangling bond on Ga, backed by three N, with GaN"], "about": "Plane-wave PAW DFT, with waves that fade out about a cutoff of 510 eV and end at 561, the one k-point (¼, ¼, ¼) and 0.01 eV of Gaussian smearing. The meta-GGA r²SCAN and the screened hybrid HSE06 each relaxed all the atoms, at a fixed lattice. The learned potential PET-MAD proposed the forms. Each defect is in its lowest held charge, and a group such as OH is whole unless a note says otherwise. A layer's band edges are calculated apart, in the same functional on a k-mesh, and lined up by the potential at its inner atoms. They are the bulk material's, and lack a thin layer's confinement, though a monolayer's are those of the lone sheet. A crystal's have r²SCAN's shift from spin–orbit coupling, which nothing else has, and a glass's lie in the tails of its bands. Against 10 measured activation energies of H₂'s reaction with dangling bonds and of the H's loss, with zero-point terms, HSE06 was 0.35 eV off on average (16% of their size). That missed our marks, but beat predicting no change between like cases. The others' mean misses were: HISS 0.36 eV (17%), r²SCAN 0.39 eV (18%). At the Si and Ge of a channel, its barriers counted from H₂ in the gas were on average 0.33 eV too low (21%), and its energies to free an H atom 0.48 eV too high (18%). Some of the measured barriers count from H₂ dissolved in the oxide, which could move that first error by 0.1 eV (6%) either way. Those are all in Si, SiGe, SiC or SiO₂, and no other material's, passivant's or step's energy was checked. r²SCAN's anharmonic X–H stretches were on average 2.6% from 12 measured ones, some of them on free surfaces. That failed our check, as it did no better between like cases than predicting no change. Against 10 measured levels of dangling bonds at Si and SiC under SiO₂, HSE06 was 0.58 eV off on average (28% of the gap). That failed our check, as it did no better between like cases than predicting no change. On Si its +1/0 levels were on average 0.31 eV too low (28%), and its 0/−1 levels 0.13 eV too high (12%). On SiC those of a C adatom over a second-layer C, which may not be the measured centre, were 2.01 eV too high (62%). On the hollow site, which was tried afterwards, its +1/0 level was 0.43 eV too low (13%), and its 0/−1 level 0.92 eV too high (28%). Against 46 measured levels of main-group defects in bulk crystals, placed in the middle of such stacks' channels, HSE06 gave a value for 43, and was 0.13 eV off on average (7% of the gap). That missed our marks, but beat predicting no change between like cases. Against 24 measured levels of transition metals placed likewise, HSE06 was 0.18 eV off on average (13% of the gap). That passed our check. Against 9 measured levels in insulators, which are less surely assigned, HSE06 gave a value for 7, and was 0.54 eV off on average (8% of the insulator's calculated gap), mostly too low. That missed our marks, but beat predicting no change between like cases. Against 36 measured valence offsets at insulators, HSE06 was 0.73 eV off on average (36% of their size), mostly too low. That missed our marks, but beat predicting no change between like cases. HSE06's isotropic hyperfine couplings were a median of 22% from 9 measured ones. That missed our marks, but beat predicting no change between like cases. For Si₃N₄ on the polar faces of GaN, the HSE06 barrier for holes from amorphous Si₃N₄ into GaN, at its (0001) face, is 0.10 eV (23%) over the median of 4 laboratories' measurements, which span 1.6 eV. For Si₃N₄ on the polar faces of GaN, the HSE06 barrier for holes from GaN into amorphous Si₃N₄, at its (000-1) face, is 0.51 eV (11% of the latter layer's calculated gap) under the median of 2 laboratories' measurements. At the nitride's K centre (a dangling bond on Si with three N behind it), HSE06 had the neutral's spin on that Si, as measured, at 6 of 6 sites, and the measured negative U at 2 of 6 sites (with no value at 1). The mean of its two levels was 1.22 eV too low (27% of the gap). This is no independent check. "}, {"for": ["25%: a dangling bond on Ga, backed by three N, with Al₀.₂₅Ga₀.₇₅N"], "about": "Plane-wave PAW DFT, with waves that fade out about a cutoff of 510 eV and end at 561, the one k-point (¼, ¼, ¼) and 0.01 eV of Gaussian smearing. The meta-GGA r²SCAN and the screened hybrid HSE06 each relaxed all the atoms, at a fixed lattice. The learned potential PET-MAD proposed the forms. Each defect is in its lowest held charge, and a group such as OH is whole unless a note says otherwise. A layer's band edges are calculated apart, in the same functional on a k-mesh, and lined up by the potential at its inner atoms. They are the bulk material's, and lack a thin layer's confinement, though a monolayer's are those of the lone sheet. A crystal's have r²SCAN's shift from spin–orbit coupling, which nothing else has, and a glass's lie in the tails of its bands. Against 10 measured activation energies of H₂'s reaction with dangling bonds and of the H's loss, with zero-point terms, HSE06 was 0.35 eV off on average (16% of their size). That missed our marks, but beat predicting no change between like cases. The others' mean misses were: HISS 0.36 eV (17%), r²SCAN 0.39 eV (18%). At the Si and Ge of a channel, its barriers counted from H₂ in the gas were on average 0.33 eV too low (21%), and its energies to free an H atom 0.48 eV too high (18%). Some of the measured barriers count from H₂ dissolved in the oxide, which could move that first error by 0.1 eV (6%) either way. Those are all in Si, SiGe, SiC or SiO₂, and no other material's, passivant's or step's energy was checked. r²SCAN's anharmonic X–H stretches were on average 2.6% from 12 measured ones, some of them on free surfaces. That failed our check, as it did no better between like cases than predicting no change. Against 10 measured levels of dangling bonds at Si and SiC under SiO₂, HSE06 was 0.58 eV off on average (28% of the gap). That failed our check, as it did no better between like cases than predicting no change. On Si its +1/0 levels were on average 0.31 eV too low (28%), and its 0/−1 levels 0.13 eV too high (12%). On SiC those of a C adatom over a second-layer C, which may not be the measured centre, were 2.01 eV too high (62%). On the hollow site, which was tried afterwards, its +1/0 level was 0.43 eV too low (13%), and its 0/−1 level 0.92 eV too high (28%). Against 46 measured levels of main-group defects in bulk crystals, placed in the middle of such stacks' channels, HSE06 gave a value for 43, and was 0.13 eV off on average (7% of the gap). That missed our marks, but beat predicting no change between like cases. Against 24 measured levels of transition metals placed likewise, HSE06 was 0.18 eV off on average (13% of the gap). That passed our check. Against 9 measured levels in insulators, which are less surely assigned, HSE06 gave a value for 7, and was 0.54 eV off on average (8% of the insulator's calculated gap), mostly too low. That missed our marks, but beat predicting no change between like cases. Against 36 measured valence offsets at insulators, HSE06 was 0.73 eV off on average (36% of their size), mostly too low. That missed our marks, but beat predicting no change between like cases. HSE06's isotropic hyperfine couplings were a median of 22% from 9 measured ones. That missed our marks, but beat predicting no change between like cases. For Si₃N₄ on the polar faces of Al₀.₂₅Ga₀.₇₅N, the HSE06 barrier for holes from Al₀.₂₅Ga₀.₇₅N into amorphous Si₃N₄, at its (0001) face, is 0.83 eV (19% of the latter layer's calculated gap) under one laboratory's measurement. For Si₃N₄ on the polar faces of Al₀.₂₅Ga₀.₇₅N, the HSE06 barrier for electrons from Al₀.₂₅Ga₀.₇₅N into amorphous Si₃N₄, at its (0001) face, is 0.70 eV (94%) over one laboratory's measurement. At the nitride's K centre (a dangling bond on Si with three N behind it), HSE06 had the neutral's spin on that Si, as measured, at 6 of 6 sites, and the measured negative U at 2 of 6 sites (with no value at 1). The mean of its two levels was 1.22 eV too low (27% of the gap). This is no independent check. "}], "members": [{"member": "0%: a dangling bond on Ga, backed by three N, with GaN", "note": "At mid-gap HSE06 has the charge +1 when bare, and 0 with the passivant. The stack was built round an H atom at this site, so a larger passivant may have less room than one that was there as the insulator grew. In HSE06 the passivant isn't only a cap, as it also bonds to other atoms: in charge +1 and 0, Si201. Such a charge's energies aren't those of one bond. Bare: In HSE06's charge −1 every held start rebonded, so that the defect left the site at which it was made, or spread into the glass. A level to a charge that stayed includes that rearrangement, which needn't be undone when the carrier returns. ", "HSE06": 1.0, "HISS": 1.13, "r²SCAN": 1.37}, {"member": "25%: a dangling bond on Ga, backed by three N, with Al₀.₂₅Ga₀.₇₅N", "note": "At mid-gap HSE06 has the charge +1 when bare, and 0 with the passivant. The stack was built round an H atom at this site, so a larger passivant may have less room than one that was there as the insulator grew. In HSE06 the passivant isn't only a cap, as it also bonds to other atoms: in charge +1 and 0, Si201. Such a charge's energies aren't those of one bond. Bare: In HSE06's charge −1 every held start rebonded, so that the defect left the site at which it was made, or spread into the glass. A level to a charge that stayed includes that rearrangement, which needn't be undone when the carrier returns. ", "HSE06": 1.09, "HISS": 1.2, "r²SCAN": 1.49}], "agreement": {"margin": 0.05, "all methods": {"on_each_member's_sign": {"agree": 2, "disagree": 0}, "on_each_pair's_order": {"agree": 1, "disagree": 0}}, "HISS against HSE06": {"on_each_member's_sign": {"agree": 2, "disagree": 0}, "on_each_pair's_order": {"agree": 1, "disagree": 0}, "mean_difference": 0.12, "mean_absolute_difference_as_percent_of_the_mean_size": 11.5, "mean_absolute_difference_in_changes_between_members_as_percent_of_their_mean_size": 22.2}, "r²SCAN against HSE06": {"on_each_member's_sign": {"agree": 2, "disagree": 0}, "on_each_pair's_order": {"agree": 1, "disagree": 0}, "mean_difference": 0.385, "mean_absolute_difference_as_percent_of_the_mean_size": 36.8, "mean_absolute_difference_in_changes_between_members_as_percent_of_their_mean_size": 33.3}}}, {"quantity": "the energy that passivation takes up, in eV, with atoms exchanged with their elements and the Fermi level at mid-gap in the material that each member names", "methods_and_checks": [{"for": ["0%: a dangling bond on Ga, backed by three N, with GaN"], "about": "Plane-wave PAW DFT, with waves that fade out about a cutoff of 510 eV and end at 561, the one k-point (¼, ¼, ¼) and 0.01 eV of Gaussian smearing. The meta-GGA r²SCAN and the screened hybrid HSE06 each relaxed all the atoms, at a fixed lattice. The learned potential PET-MAD proposed the forms. Each defect is in its lowest held charge, and a group such as OH is whole unless a note says otherwise. A layer's band edges are calculated apart, in the same functional on a k-mesh, and lined up by the potential at its inner atoms. They are the bulk material's, and lack a thin layer's confinement, though a monolayer's are those of the lone sheet. A crystal's have r²SCAN's shift from spin–orbit coupling, which nothing else has, and a glass's lie in the tails of its bands. Against 10 measured activation energies of H₂'s reaction with dangling bonds and of the H's loss, with zero-point terms, HSE06 was 0.35 eV off on average (16% of their size). That missed our marks, but beat predicting no change between like cases. The others' mean misses were: HISS 0.36 eV (17%), r²SCAN 0.39 eV (18%). At the Si and Ge of a channel, its barriers counted from H₂ in the gas were on average 0.33 eV too low (21%), and its energies to free an H atom 0.48 eV too high (18%). Some of the measured barriers count from H₂ dissolved in the oxide, which could move that first error by 0.1 eV (6%) either way. Those are all in Si, SiGe, SiC or SiO₂, and no other material's, passivant's or step's energy was checked. r²SCAN's anharmonic X–H stretches were on average 2.6% from 12 measured ones, some of them on free surfaces. That failed our check, as it did no better between like cases than predicting no change. Against 10 measured levels of dangling bonds at Si and SiC under SiO₂, HSE06 was 0.58 eV off on average (28% of the gap). That failed our check, as it did no better between like cases than predicting no change. On Si its +1/0 levels were on average 0.31 eV too low (28%), and its 0/−1 levels 0.13 eV too high (12%). On SiC those of a C adatom over a second-layer C, which may not be the measured centre, were 2.01 eV too high (62%). On the hollow site, which was tried afterwards, its +1/0 level was 0.43 eV too low (13%), and its 0/−1 level 0.92 eV too high (28%). Against 46 measured levels of main-group defects in bulk crystals, placed in the middle of such stacks' channels, HSE06 gave a value for 43, and was 0.13 eV off on average (7% of the gap). That missed our marks, but beat predicting no change between like cases. Against 24 measured levels of transition metals placed likewise, HSE06 was 0.18 eV off on average (13% of the gap). That passed our check. Against 9 measured levels in insulators, which are less surely assigned, HSE06 gave a value for 7, and was 0.54 eV off on average (8% of the insulator's calculated gap), mostly too low. That missed our marks, but beat predicting no change between like cases. Against 36 measured valence offsets at insulators, HSE06 was 0.73 eV off on average (36% of their size), mostly too low. That missed our marks, but beat predicting no change between like cases. HSE06's isotropic hyperfine couplings were a median of 22% from 9 measured ones. That missed our marks, but beat predicting no change between like cases. For Si₃N₄ on the polar faces of GaN, the HSE06 barrier for holes from amorphous Si₃N₄ into GaN, at its (0001) face, is 0.10 eV (23%) over the median of 4 laboratories' measurements, which span 1.6 eV. For Si₃N₄ on the polar faces of GaN, the HSE06 barrier for holes from GaN into amorphous Si₃N₄, at its (000-1) face, is 0.51 eV (11% of the latter layer's calculated gap) under the median of 2 laboratories' measurements. At the nitride's K centre (a dangling bond on Si with three N behind it), HSE06 had the neutral's spin on that Si, as measured, at 6 of 6 sites, and the measured negative U at 2 of 6 sites (with no value at 1). The mean of its two levels was 1.22 eV too low (27% of the gap). This is no independent check. "}, {"for": ["25%: a dangling bond on Ga, backed by three N, with Al₀.₂₅Ga₀.₇₅N"], "about": "Plane-wave PAW DFT, with waves that fade out about a cutoff of 510 eV and end at 561, the one k-point (¼, ¼, ¼) and 0.01 eV of Gaussian smearing. The meta-GGA r²SCAN and the screened hybrid HSE06 each relaxed all the atoms, at a fixed lattice. The learned potential PET-MAD proposed the forms. Each defect is in its lowest held charge, and a group such as OH is whole unless a note says otherwise. A layer's band edges are calculated apart, in the same functional on a k-mesh, and lined up by the potential at its inner atoms. They are the bulk material's, and lack a thin layer's confinement, though a monolayer's are those of the lone sheet. A crystal's have r²SCAN's shift from spin–orbit coupling, which nothing else has, and a glass's lie in the tails of its bands. Against 10 measured activation energies of H₂'s reaction with dangling bonds and of the H's loss, with zero-point terms, HSE06 was 0.35 eV off on average (16% of their size). That missed our marks, but beat predicting no change between like cases. The others' mean misses were: HISS 0.36 eV (17%), r²SCAN 0.39 eV (18%). At the Si and Ge of a channel, its barriers counted from H₂ in the gas were on average 0.33 eV too low (21%), and its energies to free an H atom 0.48 eV too high (18%). Some of the measured barriers count from H₂ dissolved in the oxide, which could move that first error by 0.1 eV (6%) either way. Those are all in Si, SiGe, SiC or SiO₂, and no other material's, passivant's or step's energy was checked. r²SCAN's anharmonic X–H stretches were on average 2.6% from 12 measured ones, some of them on free surfaces. That failed our check, as it did no better between like cases than predicting no change. Against 10 measured levels of dangling bonds at Si and SiC under SiO₂, HSE06 was 0.58 eV off on average (28% of the gap). That failed our check, as it did no better between like cases than predicting no change. On Si its +1/0 levels were on average 0.31 eV too low (28%), and its 0/−1 levels 0.13 eV too high (12%). On SiC those of a C adatom over a second-layer C, which may not be the measured centre, were 2.01 eV too high (62%). On the hollow site, which was tried afterwards, its +1/0 level was 0.43 eV too low (13%), and its 0/−1 level 0.92 eV too high (28%). Against 46 measured levels of main-group defects in bulk crystals, placed in the middle of such stacks' channels, HSE06 gave a value for 43, and was 0.13 eV off on average (7% of the gap). That missed our marks, but beat predicting no change between like cases. Against 24 measured levels of transition metals placed likewise, HSE06 was 0.18 eV off on average (13% of the gap). That passed our check. Against 9 measured levels in insulators, which are less surely assigned, HSE06 gave a value for 7, and was 0.54 eV off on average (8% of the insulator's calculated gap), mostly too low. That missed our marks, but beat predicting no change between like cases. Against 36 measured valence offsets at insulators, HSE06 was 0.73 eV off on average (36% of their size), mostly too low. That missed our marks, but beat predicting no change between like cases. HSE06's isotropic hyperfine couplings were a median of 22% from 9 measured ones. That missed our marks, but beat predicting no change between like cases. For Si₃N₄ on the polar faces of Al₀.₂₅Ga₀.₇₅N, the HSE06 barrier for holes from Al₀.₂₅Ga₀.₇₅N into amorphous Si₃N₄, at its (0001) face, is 0.83 eV (19% of the latter layer's calculated gap) under one laboratory's measurement. For Si₃N₄ on the polar faces of Al₀.₂₅Ga₀.₇₅N, the HSE06 barrier for electrons from Al₀.₂₅Ga₀.₇₅N into amorphous Si₃N₄, at its (0001) face, is 0.70 eV (94%) over one laboratory's measurement. At the nitride's K centre (a dangling bond on Si with three N behind it), HSE06 had the neutral's spin on that Si, as measured, at 6 of 6 sites, and the measured negative U at 2 of 6 sites (with no value at 1). The mean of its two levels was 1.22 eV too low (27% of the gap). This is no independent check. "}], "members": [{"member": "0%: a dangling bond on Ga, backed by three N, with GaN", "note": "At mid-gap HSE06 has the charge +1 when bare, and 0 with the passivant. The stack was built round an H atom at this site, so a larger passivant may have less room than one that was there as the insulator grew. In HSE06 the passivant isn't only a cap, as it also bonds to other atoms: in charge +1 and 0, Si201. Such a charge's energies aren't those of one bond. Bare: In HSE06's charge −1 every held start rebonded, so that the defect left the site at which it was made, or spread into the glass. A level to a charge that stayed includes that rearrangement, which needn't be undone when the carrier returns. ", "HSE06": 0.14, "HISS": -0.07, "r²SCAN": -0.23}, {"member": "25%: a dangling bond on Ga, backed by three N, with Al₀.₂₅Ga₀.₇₅N", "note": "At mid-gap HSE06 has the charge +1 when bare, and 0 with the passivant. The stack was built round an H atom at this site, so a larger passivant may have less room than one that was there as the insulator grew. In HSE06 the passivant isn't only a cap, as it also bonds to other atoms: in charge +1 and 0, Si201. Such a charge's energies aren't those of one bond. Bare: In HSE06's charge −1 every held start rebonded, so that the defect left the site at which it was made, or spread into the glass. A level to a charge that stayed includes that rearrangement, which needn't be undone when the carrier returns. ", "HSE06": 0.04, "HISS": -0.14, "r²SCAN": -0.34}], "agreement": {"margin": 0.05, "all methods": {"on_each_member's_sign": {"agree": 0, "disagree": 1, "too_close_to_tell": 1}, "on_each_pair's_order": {"agree": 1, "disagree": 0}}, "HISS against HSE06": {"on_each_member's_sign": {"agree": 0, "disagree": 1, "too_close_to_tell": 1}, "on_each_pair's_order": {"agree": 1, "disagree": 0}, "mean_difference": -0.195, "mean_absolute_difference_as_percent_of_the_mean_size": 216.7, "mean_absolute_difference_in_changes_between_members_as_percent_of_their_mean_size": 30.0}, "r²SCAN against HSE06": {"on_each_member's_sign": {"agree": 0, "disagree": 1, "too_close_to_tell": 1}, "on_each_pair's_order": {"agree": 1, "disagree": 0}, "mean_difference": -0.375, "mean_absolute_difference_as_percent_of_the_mean_size": 416.7, "mean_absolute_difference_in_changes_between_members_as_percent_of_their_mean_size": 10.0}}}]}